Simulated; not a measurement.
{"molecule": "Cr(CO)4(SMe2)", "what": "How tetracarbonyl(dimethyl sulfide)chromium ionises, takes up an electron and breaks into ions, in the gas", "formula": "C6H6CrO4S", "ligands": {"CO": "carbonyl", "SMe2": "dimethyl sulfide"}, "about": "Each species is calculated as one molecule in vacuum, in its lowest form found. Molecules are chosen to fill series, and some have never been made.", "series": ["The ions of M(CO)4(SMe2), in the gas", "The ions of Cr(CO)4L (L neutral), in the gas", "Ions by the loss of CO from M(CO)4(SMe2), in the gas", "Ions by the loss of CO from Cr(CO)4L (L neutral), in the gas", "Ions by the loss of SMe2 from M(CO)4(SMe2), in the gas", "Ions by the loss of L from Cr(CO)4L (L neutral), in the gas"], "method": {"program": "PySCF 2.15.1, with density fitting. Our own code converges most of its orbitals, by direct minimisation, moves the atoms, and does some of its sums in a faster order.", "structures": "Relaxed in ωB97X-D3(BJ) and def2-TZVP (def2-SVP on C and H past 12 atoms), with core potentials beyond Kr, and with diffuse s and p functions for an anion. Differences of its forces gave the harmonic vibrations. Hirshfeld's charges and spins rest on spherical, spin-restricted Hartree–Fock atoms in their ground configurations, with fractional fillings.", "search": "A neutral's shapes, conformers and spins were searched with the learned potential OrbMol-v2, and then with DFT. Each ion was relaxed in its likely spins, first in def2-SVP, from the neutral's structure, from forms that the potential proposed and, with up to 8 atoms, from stretched and bent ones. It's the lowest form that any start reached, even if its bonds changed. Other isomers weren't searched for, and may lie lower. DFT then also relaxed Cr(CO)4(SMe2)⁻ and Cr(CO)3(SMe2)⁻ from the potential's forms with an S–C bond of the dimethyl sulfide broken. No neutral had such a start, so an affinity to one of those forms includes the energy of its change of bonds. Whatever its spin, such a further form is given only if, with the shared terms, it's over 0.05 eV below the first in ωB97M-V, and below it in another functional too.", "energies": "Differences of single points on those structures, with all electrons and scalar relativity (X2C), in x2c-TZVPPall with diffuse s, p and d functions (on H, x2c-TZVPall with a diffuse s). Each electronic state is the lowest found in ωB97X-D3(BJ), and the other methods start from it. Open shells are unrestricted, and so is a singlet where that was found to lower it. The main method is ωB97M-V, whose VV10 term is added after convergence, and B2GP-PLYP is a double hybrid. Each species has the spin that is lowest in ωB97M-V, unless all three other functionals put another lower. PBE0, and r²SCAN more so, tend to spread a hole or an extra electron too widely, which makes such ions too stable. An anion counts only if it holds its electron, in ωB97M-V and at its own structure, since the energy of one that doesn't depends on the basis.", "shared_terms": "Every method's value includes the same spin–orbit shift, from two-component X2C with Boettger's screening, in a split-valence basis, with 30% exact and 70% non-collinear Slater exchange, whose spin part is scaled where a transition metal's spin would otherwise change. In tests that scaling itself lowered a state by up to 0.14 eV (2% of an ionisation energy), and which states had it isn't recorded. The shift can also miss much of a degenerate level's lowering, which matters most in small radicals of heavy metals. Adiabatic values and thresholds are for 0 K, with the same unscaled zero-point energies. Vertical ones have none. An affinity is positive where the anion lies below the neutral.", "neutrals_whose_search_was_refined_in_PBE0-D3(BJ)_in_dft": ["Cr(CO)4(SMe2)", "CO", "Cr(CO)4", "Me2S"]}, "checks_against_measurements": ["On 24 measured vertical ionisation energies of transition metals' compounds (d⁰ and d¹⁰ halides and oxides, metallocenes and two carbonyls), ωB97M-V is off by a mean of 0.22 eV (2.3%), which passes the limit of 5% that was set beforehand, as do its trends. It had no case like this one, so this counts as unchecked.", "On 23 measured adiabatic ionisation energies of transition metals' compounds (small oxides, carbonyls, Cp compounds and three monofluorides), ωB97M-V is off by a mean of 0.22 eV (2.9%), which passes the limit of 5% that was set beforehand, as do its trends. It had no case like this one, so this counts as unchecked.", "On 36 measured adiabatic electron affinities of transition metals' compounds (mostly oxides and carbonyls, with only two halides), ωB97M-V is off by a mean of 0.20 eV (9.8%), which passes the limit of 12% that was set beforehand, as do its trends. It had no case like this one, so this counts as unchecked.", "On 14 measured vertical detachment energies (two thirds of them of metal halides' closed-shell anions), ωB97M-V is off by a mean of 0.13 eV (2.7%), but that is too few to judge. It gave no value for 1 more. Its mean signed error is -2.0%, and its largest is 0.22 eV. Its differences between related molecules are 17% off, and 5 of the 5 that are clearly not zero have the right sign. The other methods' mean errors are PBE0-D3(BJ) 11.1% on 14, r²SCAN-D4 15.0% on 14, B2GP-PLYP-D3(BJ) 5.4% on 14, CCSD(T) 1.2% on 14.", "On 16 measured thresholds of dissociative ionisation (of halomethanes, three hydrides and three carbonyls), ωB97M-V is off by a mean of 0.25 eV (2.1%), which passes the limit of 3% that was set beforehand, as do its trends. It had no case like this one, so this counts as unchecked.", "Vertical affinities and the other thresholds have no check of their own."], "check_of_the_search": "120 of these molecules, of up to 25 atoms, were drawn at random and calculated again from other starts, with twice the search. Of 63 main-group ones, 59 kept their ionisation energies and adiabatic affinity within 0.05 eV (about 0.5% of an ionisation energy), and in 1 a value changed by over 0.2 eV or only one search found the ion. Of 57 with a transition metal, 54 kept their ionisation energies and adiabatic affinity within 0.05 eV (about 0.5% of an ionisation energy), and in none a value changed by over 0.2 eV or only one search found the ion.", "check_in_a_second_code": "Psi4 1.11 repeated ωB97M-V's single points for 56 small molecules drawn at random, from its own first guess and with no search for the electronic state. Of 99 adiabatic ionisation energies and affinities, 88 agree within 0.02 eV (about 0.2% of an ionisation energy, or 1% of an affinity), and 9 differ by over 0.1 eV. In 8 of those Psi4's total energies are the higher, as they would be if it stopped in a higher state. The median difference is 0.3 meV. ", "doubts": ["Some of these results are doubtful; see the notes after them."], "ionisation": {"vertical_ionisation_energy": {"eV": {"ωB97M-V": 7.07, "PBE0-D3(BJ)": 7.27, "r²SCAN-D4": 7.46, "B2GP-PLYP-D3(BJ)": 8.19}, "agreement": "They agree on its sign, and span 1.12 eV (16% of ωB97M-V's).", "of_which_eV": {"spin–orbit": 0.0}}, "adiabatic_ionisation_energy": {"eV": {"ωB97M-V": 6.63, "PBE0-D3(BJ)": 7.0, "r²SCAN-D4": 7.3, "B2GP-PLYP-D3(BJ)": 8.06}, "agreement": "They agree on its sign, and span 1.43 eV (22% of ωB97M-V's).", "of_which_eV": {"zero-point": -0.04, "spin–orbit": 0.0}}, "the_ion's_relaxation_from_the_neutral's_structure_in_ωB97M-V_eV": -0.41, "the_orbital_that_is_emptied_in_ωB97M-V": {"percent_on": {"Cr 3d": 70, "O 2p": 15, "C 2p": 11}, "rms_radius_Å": 1.6, "without_that_electron_it_is_a": "doublet"}}, "attachment": {"vertical_electron_affinity": {"eV": {"ωB97M-V": 0.95, "PBE0-D3(BJ)": 1.19, "r²SCAN-D4": 1.31, "B2GP-PLYP-D3(BJ)": 1.33}, "agreement": "They agree on its sign, and span 0.38 eV (40% of ωB97M-V's).", "of_which_eV": {"spin–orbit": 0.0}}, "adiabatic_electron_affinity": {"the_ion_is": "rearranged", "eV": {"ωB97M-V": 1.78, "PBE0-D3(BJ)": 1.74, "r²SCAN-D4": 1.87, "B2GP-PLYP-D3(BJ)": 0.5}, "agreement": "They agree on its sign, and span 1.37 eV (77% of ωB97M-V's).", "of_which_eV": {"zero-point": 0.12, "spin–orbit": 0.0}}, "anion's_vertical_detachment_energy": {"the_ion_is": "rearranged", "eV": {"ωB97M-V": 2.86, "PBE0-D3(BJ)": 2.92, "r²SCAN-D4": 2.89, "B2GP-PLYP-D3(BJ)": 2.72}, "agreement": "They agree on its sign, and span 0.20 eV (7% of ωB97M-V's).", "of_which_eV": {"spin–orbit": 0.0}}, "the_ion's_relaxation_from_the_neutral's_structure_in_ωB97M-V_eV": -0.72, "the_extra_electron's_orbital_in_the_relaxed_anion_in_ωB97M-V": {"percent_on": {"Cr 3d": 62, "S 3p": 19, "C 2p": 8, "O 2p": 5}, "rms_radius_Å": 1.7, "note": "One of the two states is a broken-symmetry singlet, which can make this orbital too local.", "without_that_electron_it_is_a": "singlet"}, "notes": ["Cr(CO)4(SMe2)⁻ has 1 stretched or broken C–S bond (3.52 Å) and 1 new Cr–C contact at a bonding distance (2.18 Å).", "A spectrum is unlikely to show the adiabatic value, since that form is so unlike the neutral, and a barrier may lie between them.", "In ωB97M-V a doublet form of Cr(CO)4(SMe2)⁻ with its dimethyl sulfide whole lies 0.63 eV higher at 0 K, and gives an affinity of 1.16 eV."]}, "breaking": {"a_threshold_is": "The least energy that an electron has to bring, for two parts at rest in their lowest forms. An ion can appear later than that, since no barrier or rate of breaking is calculated, and attachment happens only at the molecule's resonances, which aren't calculated either. A negative threshold means that the step gives out energy. To break a bond into neutrals or an ion pair, an electron usually has to excite the molecule first, which can take several eV more than the energy given. Only the breaks that are listed were calculated, and another, such as one within a ligand or the loss of H2 or HX, may need less.", "breaks": [{"parts": [{"species": "Cr(CO)3(SMe2)", "name": "tricarbonyl(dimethyl sulfide)chromium", "spins": {"Cr(CO)3(SMe2)": "singlet", "Cr(CO)3(SMe2)⁺": "sextet", "Cr(CO)3(SMe2)⁻": "doublet"}, "in_ωB97M-V_eV": {"adiabatic ionisation energy": 5.49, "adiabatic electron affinity, to Cr(CO)3(SMe2)⁻ (rearranged)": 2.29}, "notes": ["Cr(CO)3(SMe2)⁻ has 1 stretched or broken C–S bond (4.07 Å) and 1 new Cr–C contact at a bonding distance (2.12 Å).", "In ωB97M-V a doublet form of Cr(CO)3(SMe2)⁻ with its dimethyl sulfide whole lies 1.45 eV higher at 0 K, and gives an affinity of 0.84 eV."]}, {"species": "CO", "name": "carbon monoxide", "spins": {"CO": "singlet", "CO⁺": "doublet"}, "in_ωB97M-V_eV": {"adiabatic ionisation energy": 14.21}, "notes": ["No form of CO⁻ was found that holds its electron and lies less than 1 eV above CO, in ωB97X-D3(BJ) and without zero-point energy."]}], "thresholds": [{"bond dissociation energy at 0 K": "Cr(CO)4(SMe2) → Cr(CO)3(SMe2) + CO", "eV": {"ωB97M-V": 1.58, "PBE0-D3(BJ)": 1.86, "r²SCAN-D4": 1.96, "B2GP-PLYP-D3(BJ)": 1.92}, "agreement": "They agree on its sign, and span 0.38 eV (24% of ωB97M-V's).", "of_which_eV": {"zero-point": -0.11, "spin–orbit": 0.0}}, {"dissociative ionisation": "e⁻ + Cr(CO)4(SMe2) → Cr(CO)3(SMe2)⁺ + CO + 2 e⁻", "eV": {"ωB97M-V": 7.07, "PBE0-D3(BJ)": 7.85, "r²SCAN-D4": 8.7, "B2GP-PLYP-D3(BJ)": 9.13}, "agreement": "They agree on its sign, and span 2.06 eV (29% of ωB97M-V's).", "of_which_eV": {"zero-point": -0.23, "spin–orbit": 0.0}, "dissociation_energy_of_Cr(CO)4(SMe2)⁺_into_these_in_ωB97M-V_eV": 0.44}, {"dissociative ionisation": "e⁻ + Cr(CO)4(SMe2) → Cr(CO)3(SMe2) + CO⁺ + 2 e⁻", "eV": {"ωB97M-V": 15.8, "PBE0-D3(BJ)": 15.84, "r²SCAN-D4": 15.8, "B2GP-PLYP-D3(BJ)": 15.95}, "agreement": "They agree on its sign, and span 0.15 eV (1% of ωB97M-V's).", "of_which_eV": {"zero-point": -0.1, "spin–orbit": 0.0}, "dissociation_energy_of_Cr(CO)4(SMe2)⁺_into_these_in_ωB97M-V_eV": 9.17}, {"dissociative attachment": "e⁻ + Cr(CO)4(SMe2) → Cr(CO)3(SMe2)⁻ (rearranged) + CO", "eV": {"ωB97M-V": -0.7, "PBE0-D3(BJ)": -0.36, "r²SCAN-D4": -0.4, "B2GP-PLYP-D3(BJ)": 0.72}, "agreement": "They disagree on its sign, and span 1.42 eV (203% of ωB97M-V's).", "of_which_eV": {"zero-point": -0.25, "spin–orbit": 0.0}, "dissociation_energy_of_Cr(CO)4(SMe2)⁻_into_these_in_ωB97M-V_eV": 1.08}, {"ion pair": "e⁻ + Cr(CO)4(SMe2) → Cr(CO)3(SMe2)⁻ (rearranged) + CO⁺ + e⁻", "eV": {"ωB97M-V": 13.51, "PBE0-D3(BJ)": 13.61, "r²SCAN-D4": 13.44, "B2GP-PLYP-D3(BJ)": 14.74}, "agreement": "They agree on its sign, and span 1.30 eV (10% of ωB97M-V's).", "of_which_eV": {"zero-point": -0.24, "spin–orbit": 0.0}}]}, {"parts": [{"species": "Cr(CO)4", "name": "tetracarbonylchromium", "spins": {"Cr(CO)4": "singlet", "Cr(CO)4⁺": "sextet", "Cr(CO)4⁻": "doublet"}, "in_ωB97M-V_eV": {"adiabatic ionisation energy": 6.25, "adiabatic electron affinity": 1.51}}, {"species": "Me2S", "name": "dimethyl sulfide", "spins": {"Me2S": "singlet", "Me2S⁺": "doublet"}, "in_ωB97M-V_eV": {"adiabatic ionisation energy": 8.57}, "notes": ["No form of Me2S⁻ was found that holds its electron and lies less than 1 eV above Me2S, in ωB97X-D3(BJ) and without zero-point energy."]}], "thresholds": [{"bond dissociation energy at 0 K": "Cr(CO)4(SMe2) → Cr(CO)4 + Me2S", "eV": {"ωB97M-V": 1.4, "PBE0-D3(BJ)": 1.57, "r²SCAN-D4": 1.62, "B2GP-PLYP-D3(BJ)": 1.83}, "agreement": "They agree on its sign, and span 0.43 eV (31% of ωB97M-V's).", "of_which_eV": {"zero-point": -0.07, "spin–orbit": 0.0}}, {"dissociative ionisation": "e⁻ + Cr(CO)4(SMe2) → Cr(CO)4⁺ + Me2S + 2 e⁻", "eV": {"ωB97M-V": 7.66, "PBE0-D3(BJ)": 8.47, "r²SCAN-D4": 9.31, "B2GP-PLYP-D3(BJ)": 9.73}, "agreement": "They agree on its sign, and span 2.07 eV (27% of ωB97M-V's).", "of_which_eV": {"zero-point": -0.22, "spin–orbit": 0.0}, "dissociation_energy_of_Cr(CO)4(SMe2)⁺_into_these_in_ωB97M-V_eV": 1.03}, {"dissociative ionisation": "e⁻ + Cr(CO)4(SMe2) → Cr(CO)4 + Me2S⁺ + 2 e⁻", "eV": {"ωB97M-V": 9.97, "PBE0-D3(BJ)": 10.01, "r²SCAN-D4": 10.0, "B2GP-PLYP-D3(BJ)": 10.35}, "agreement": "They agree on its sign, and span 0.38 eV (4% of ωB97M-V's).", "of_which_eV": {"zero-point": -0.12, "spin–orbit": 0.0}, "dissociation_energy_of_Cr(CO)4(SMe2)⁺_into_these_in_ωB97M-V_eV": 3.34}, {"dissociative attachment": "e⁻ + Cr(CO)4(SMe2) → Cr(CO)4⁻ + Me2S", "eV": {"ωB97M-V": -0.11, "PBE0-D3(BJ)": -0.24, "r²SCAN-D4": -0.39, "B2GP-PLYP-D3(BJ)": 0.1}, "agreement": "They disagree on its sign, and span 0.49 eV (445% of ωB97M-V's).", "of_which_eV": {"zero-point": -0.11, "spin–orbit": 0.0}, "dissociation_energy_of_Cr(CO)4(SMe2)⁻_into_these_in_ωB97M-V_eV": 1.68}, {"ion pair": "e⁻ + Cr(CO)4(SMe2) → Cr(CO)4⁻ + Me2S⁺ + e⁻", "eV": {"ωB97M-V": 8.46, "PBE0-D3(BJ)": 8.2, "r²SCAN-D4": 7.99, "B2GP-PLYP-D3(BJ)": 8.62}, "agreement": "They agree on its sign, and span 0.63 eV (7% of ωB97M-V's).", "of_which_eV": {"zero-point": -0.15, "spin–orbit": 0.0}}]}], "notes": ["In ωB97M-V the lowest dissociative ionisation here is e⁻ + Cr(CO)4(SMe2) → Cr(CO)3(SMe2)⁺ + CO + 2 e⁻, at 7.07 eV. It's the lowest in the other methods too.", "In ωB97M-V the lowest dissociative attachment here is e⁻ + Cr(CO)4(SMe2) → Cr(CO)3(SMe2)⁻ (rearranged) + CO, at -0.70 eV. Another is lower in B2GP-PLYP-D3(BJ).", "Of the thresholds given, the lowest whose ion keeps its own bonds is e⁻ + Cr(CO)4(SMe2) → Cr(CO)4⁻ + Me2S, at -0.11 eV."]}, "structures": [{"species": "Cr(CO)4(SMe2)", "spin": "singlet", "in_ωB97X-D3(BJ)": {"parts": [{"part": "Cr", "count": 1, "Hirshfeld_charge_e": 0.22}, {"part": "CO", "count": 1, "distances_Å": {"Cr–C": 1.826}, "Hirshfeld_charge_e": -0.16}, {"part": "CO", "count": 1, "distances_Å": {"Cr–C": 1.861}, "Hirshfeld_charge_e": -0.13}, {"part": "CO", "count": 2, "distances_Å": {"Cr–C": 1.896}, "Hirshfeld_charge_e": -0.09}, {"part": "SMe2", "count": 1, "distances_Å": {"Cr–S": 2.333}, "Hirshfeld_charge_e": 0.24}], "angles_degrees": {"C–Cr–C": [88, 94, 174], "C–Cr–S": [93, 101, 166]}, "zero_point_energy_eV": 3.073, "atoms_Å": "Cr 0.000 0.000 0.000; C -1.082 1.463 -0.162; O -1.779 2.382 -0.205; C 0.531 0.050 -1.782; O 0.845 0.100 -2.888; C -1.463 -1.076 -0.546; O -2.377 -1.656 -0.926; C 1.437 1.177 0.382; O 2.263 1.953 0.557; C -2.057 -0.749 2.630; S -0.317 -0.523 2.251; C 0.044 0.882 3.307; H -2.184 -0.941 3.705; H -2.409 -1.619 2.062; H -2.630 0.139 2.328; H -0.552 1.753 2.998; H 1.111 1.114 3.195; H -0.165 0.627 4.355"}}, {"species": "Cr(CO)4(SMe2)⁺", "spin": "doublet", "⟨S²⟩_in_ωB97M-V": 0.76, "spins_relaxed": ["doublet", "quartet"], "electronic_energies_of_other_low_spins_over_this_one_eV": {"quartet": {"ωB97M-V": -0.05, "PBE0-D3(BJ)": 0.01, "r²SCAN-D4": 0.27, "B2GP-PLYP-D3(BJ)": 0.48}}, "starts_relaxed": {"by the learned potential": 66, "by DFT": 6}, "in_ωB97X-D3(BJ)": {"parts": [{"part": "Cr", "count": 1, "Hirshfeld_charge_e": 0.34, "Hirshfeld_spin": 0.92}, {"part": "CO", "count": 1, "distances_Å": {"Cr–C": 2.002}, "Hirshfeld_charge_e": 0.12, "Hirshfeld_spin": 0.06}, {"part": "CO", "count": 2, "distances_Å": {"Cr–C": 1.942}, "Hirshfeld_charge_e": 0.03, "Hirshfeld_spin": -0.03}, {"part": "CO", "count": 1, "distances_Å": {"Cr–C": 1.945}, "Hirshfeld_charge_e": 0.08, "Hirshfeld_spin": 0.05}, {"part": "SMe2", "count": 1, "distances_Å": {"Cr–S": 2.321}, "Hirshfeld_charge_e": 0.39, "Hirshfeld_spin": 0.03}], "angles_degrees": {"C–Cr–C": [90, 91, 94, 178], "C–Cr–S": [90, 96, 170]}, "zero_point_energy_eV": 3.038, "atoms_Å": "Cr 0.000 0.000 0.000; C 0.884 1.784 -0.208; O 1.375 2.795 -0.294; C 1.725 -0.820 0.353; O 2.730 -1.289 0.589; C -1.717 0.799 -0.433; O -2.721 1.275 -0.653; C -0.322 0.237 1.903; O -0.536 0.315 3.010; C -2.687 -2.218 0.299; S -0.954 -2.110 -0.155; C -0.229 -3.368 0.900; H -2.836 -1.943 1.352; H -3.252 -1.541 -0.354; H -3.029 -3.247 0.124; H -0.719 -4.327 0.685; H -0.350 -3.108 1.960; H 0.836 -3.449 0.648"}}, {"species": "Cr(CO)4(SMe2)⁻", "spin": "doublet", "⟨S²⟩_in_ωB97M-V": 0.77, "spins_relaxed": ["doublet", "quartet"], "starts_relaxed": {"by the learned potential": 24, "by DFT": 6}, "in_ωB97X-D3(BJ)": {"parts": [{"part": "Cr", "count": 1, "Hirshfeld_charge_e": 0.19, "Hirshfeld_spin": 0.84}, {"part": "CO", "count": 1, "distances_Å": {"Cr–C": 1.883}, "Hirshfeld_charge_e": -0.14, "Hirshfeld_spin": 0.02}, {"part": "CO", "count": 1, "distances_Å": {"Cr–C": 1.886}, "Hirshfeld_charge_e": -0.14, "Hirshfeld_spin": -0.02}, {"part": "CO", "count": 1, "distances_Å": {"Cr–C": 1.9}, "Hirshfeld_charge_e": -0.15, "Hirshfeld_spin": 0.02}, {"part": "CO", "count": 1, "distances_Å": {"Cr–C": 1.876}, "Hirshfeld_charge_e": -0.15, "Hirshfeld_spin": -0.02}, {"part": "SMe2", "count": 1, "distances_Å": {"Cr–S": 2.362}, "Hirshfeld_charge_e": -0.62, "Hirshfeld_spin": 0.17}], "angles_degrees": {"C–Cr–C": [89, 93, 94, 95, 99, 167], "C–Cr–S": [85, 86, 91, 174]}, "zero_point_energy_eV": 2.951, "atoms_Å": "Cr 0.000 0.000 0.000; C 1.553 -0.724 -0.782; O 2.544 -1.116 -1.222; C 0.552 -0.693 1.665; O 0.938 -1.074 2.680; C -1.122 -1.427 -0.563; O -1.831 -2.261 -0.922; C -0.437 1.060 -1.485; O -0.667 1.753 -2.377; C 1.439 1.596 0.392; S -1.895 0.782 1.175; C -3.110 1.408 -0.013; H 0.828 2.326 0.948; H 1.845 2.097 -0.504; H 2.294 1.306 1.027; H -3.346 0.653 -0.781; H -2.756 2.317 -0.524; H -4.043 1.654 0.519"}}], "notes_on_the_results": {"doubts": ["ωB97M-V lies 0.81 eV outside the other functionals' range for e⁻ + Cr(CO)4(SMe2) → Cr(CO)4⁺ + Me2S + 2 e⁻ (and over 0.3 eV for the adiabatic ionisation energy and 2 more thresholds), so the main value is unsure. In smaller compounds of transition metals where it did so, CCSD(T) usually lay towards the others.", "The double hybrid lies 1.24 eV outside the other functionals' range for the adiabatic electron affinity (and over 0.6 eV for the vertical ionisation energy, the adiabatic ionisation energy and 2 thresholds). Either side may be wrong, as where one determinant describes a species badly.", "The methods disagree on the spin of Cr(CO)4(SMe2)⁺: the quartet is lower in ωB97M-V, by up to 0.05 eV. The relaxed Cr(CO)4(SMe2)⁺ is taken as the doublet in every method.", "The methods disagree on the form of Cr(CO)4(SMe2)⁻: another is lower in B2GP-PLYP-D3(BJ), by up to 0.40 eV.", "In the reference determinant of B2GP-PLYP-D3(BJ), Cr(CO)4(SMe2)⁻ is a mixture of spins (⟨S²⟩ is 1.18, against 0.75 for a pure doublet), which makes B2GP-PLYP-D3(BJ) less sure.", "The methods disagree on the spin of Cr(CO)3(SMe2)⁺: the quartet is lower in PBE0-D3(BJ) and r²SCAN-D4, by up to 0.18 eV. The relaxed Cr(CO)3(SMe2)⁺ is taken as the sextet in every method.", "In the reference determinant of B2GP-PLYP-D3(BJ), Cr(CO)3(SMe2)⁻ is a mixture of spins (⟨S²⟩ is 1.07, against 0.75 for a pure doublet), which makes B2GP-PLYP-D3(BJ) less sure.", "The methods disagree on the spin of Cr(CO)4⁺: the quartet is lower in PBE0-D3(BJ) and r²SCAN-D4, by up to 0.15 eV. The relaxed Cr(CO)4⁺ is taken as the sextet in every method.", "In the reference determinant of B2GP-PLYP-D3(BJ), Cr(CO)4⁻ is a mixture of spins (⟨S²⟩ is 0.96, against 0.75 for a pure doublet), which makes B2GP-PLYP-D3(BJ) less sure.", "In ωB97M-V, Cr(CO)4(SMe2) at the anion's structure is a mixture of spins (⟨S²⟩ is 0.19, against 0.00 for a pure singlet), and no energy is corrected for that.", "In B2GP-PLYP-D3(BJ) the vertical affinity is above the adiabatic one, by up to 0.95 eV in electronic energy, which a method's own lowest structures and states couldn't give. These are single points on ωB97X-D3(BJ)'s, so at least one of the two values is poor there."]}, "run_times": ["ωB97X-D3(BJ) relaxations of a neutral species, with its vibrations, and its single points in four functionals and with spin–orbit coupling, and its ions at that structure, its Hartree–Fock orbitals and its dipole in small fields, in PySCF (18 atoms): 1,837 s on 16 vCPUs (Intel Xeon).", "search over the ions' shapes, conformers and spins, with the learned potential OrbMol-v2, 4 runs (9 to 18 atoms): 38 to 178 s each on 4 vCPUs (AMD EPYC, Intel Xeon).", "ωB97X-D3(BJ) relaxations of a cation, with its vibrations, and its single points in four functionals and with spin–orbit coupling, in PySCF (18 atoms): 3,037 s on 16 vCPUs (AMD EPYC).", "ωB97X-D3(BJ) relaxations of an anion, with its vibrations, and its single points in four functionals and with spin–orbit coupling, in PySCF (18 atoms): 2,816 s on 16 vCPUs (AMD EPYC).", "ωB97X-D3(BJ) relaxations of an anion, with its vibrations, and its single points in four functionals and with spin–orbit coupling, in PySCF, 5 runs (9 to 18 atoms): 2,830 to 4,964 s each on 8 vCPUs (AMD EPYC, Intel Xeon).", "search over shapes, conformers and spins, with the learned potential OrbMol-v2 (16 atoms): 92 s on 4 vCPUs (AMD EPYC).", "ωB97X-D3(BJ) relaxations of a neutral species, with its vibrations, and its single points in four functionals and with spin–orbit coupling, and its ions at that structure, its Hartree–Fock orbitals and its dipole in small fields, in PySCF, 2 runs (9 to 16 atoms): 1,621 to 4,706 s each on 8 vCPUs (AMD EPYC).", "ωB97X-D3(BJ) relaxations of a cation, with its vibrations, and its single points in four functionals and with spin–orbit coupling, in PySCF, 2 runs (9 to 16 atoms): 1,890 to 2,646 s each on 8 vCPUs (AMD EPYC).", "ωB97X-D3(BJ) relaxations of a neutral species, with its vibrations, and its single points in four functionals and with spin–orbit coupling, and its ions at that structure, its Hartree–Fock orbitals and its dipole in small fields, in PySCF, 2 runs (2 to 9 atoms): 21 to 157 s each on 4 vCPUs (AMD EPYC).", "ωB97X-D3(BJ) relaxations of a cation, with its vibrations, and its single points in four functionals and with spin–orbit coupling, in PySCF, 2 runs (2 to 9 atoms): 26 to 149 s each on 4 vCPUs (AMD EPYC).", "ωB97X-D3(BJ) relaxations of an anion, in PySCF, 2 runs (2 to 9 atoms): 14 to 109 s each on 4 vCPUs (AMD EPYC).", "a repeat of two charges' ωB97M-V single points, for the orbital between them, in PySCF (18 atoms): 452 s on 16 vCPUs (Intel Xeon)."]}